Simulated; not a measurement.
{"formula": "BaSe3", "space_group": "P-42_1m", "property": "phonon spectrum", "method": {"name": "harmonic phonons by finite displacements in r²SCAN+rVV10", "program": "The DFT code for the forces and phonopy 4.13 for the interpolation, with our own scripts for the force constants and sums", "known_error": "In our tests of r²SCAN on insulators without moments, the highest optical frequency at Γ, without any longitudinal shift, was typically 1.3% from the measured one (91 crystals) and the entropy at 298 K 1.2% (62), with nine in ten within about 6 and 4%, but one soft polar mode was 30% too low."}, "notes": ["The force constants are from frozen waves at 7 distinct wavevectors, on a superlattice that is at least 16 Å across.", "The LO–TO splitting is from Born charges and ε∞ found by perturbation theory with r²SCAN.", "The optical frequencies at Γ are without the shift of the longitudinal modes.", "The sums over the modes are given whether or not the crystal survives to each temperature, and leave out anharmonicity and thermal expansion.", "An instability between the calculated wavevectors could be missed, as could a weak one to a uniform strain.", "The Debye temperature is that of a Debye spectrum with the same mean frequency, and can lie far from the usual one, which rests on the sound waves.", "The dispersion's lines are in the reciprocal axes of the conventional cell, and run from Γ up to the wave that doubles the primitive cell. A point with * is interpolated, which is least sure for the lowest branches, and can make a real mode imaginary. At ζ = 0 the longitudinal modes have their shift for that direction.", "The remaining notes are on the crystal's structure and ground state.", "The gap in r²SCAN+rVV10 is typically 20 to 30% too narrow, by our tests."], "caution": "The crystal's structure or ground state is in some doubt; see the notes after the results.", "structure": {"cell": {"a": 7.297, "c": 4.233}, "sites": [["Ba", "2a", 0, 0, 0], ["Se", "2c", 0, 0.5, 0.1713], ["Se", "4e", 0.1917, 0.6917, 0.4848]], "relaxed_in": "r²SCAN+rVV10", "starting_structure": "a measured one from the Crystallography Open Database"}, "values": {"has_imaginary_modes": false, "highest_frequency_cm-1": 255, "optical_frequencies_at_gamma_cm-1": [63, 63, 63, 73, 80, 80, 90, 94, 94, 108, 108, 115, 116, 123, 131, 131, 131, 239, 240, 253, 253], "highest_longitudinal_frequency_at_gamma_cm-1": 255, "frequencies_at_zone_boundary_cm-1": {"M": [33, 33, 51, 51, 60, 60, 66, 66, 95, 95, 103, 103, 107, 107, 119, 119, 130, 130, 132, 132, 239, 239, 254, 254], "Z": [43, 43, 60, 60, 70, 70, 75, 79, 86, 100, 100, 103, 103, 109, 113, 123, 125, 125, 129, 138, 248, 249, 249, 250], "X": [46, 46, 49, 49, 65, 65, 69, 69, 77, 77, 98, 98, 105, 105, 121, 121, 125, 125, 140, 140, 239, 239, 254, 254], "A": [50, 50, 66, 66, 71, 71, 84, 84, 88, 88, 94, 94, 103, 103, 123, 123, 124, 124, 131, 131, 249, 249, 249, 249], "R": [53, 53, 58, 58, 74, 74, 79, 79, 93, 93, 97, 97, 100, 100, 119, 119, 123, 123, 134, 134, 248, 248, 249, 249]}, "dispersion_cm-1": {"(ζ, 0, 0)": {"ζ = 0": [0, 0, 0, 63, 63, 65, 73, 80, 86, 90, 94, 98, 108, 114, 115, 116, 123, 131, 131, 146, 239, 240, 253, 255], "ζ = 1/8*": [12, 15, 19, 62, 63, 64, 72, 80, 84, 88, 95, 99, 107, 111, 116, 118, 123, 129, 133, 146, 239, 240, 253, 255], "ζ = 1/4*": [25, 28, 37, 59, 61, 64, 72, 78, 80, 86, 96, 101, 105, 107, 117, 121, 123, 128, 134, 144, 239, 240, 253, 254], "ζ = 3/8*": [36, 40, 52, 54, 56, 66, 73, 73, 75, 82, 96, 102, 104, 105, 119, 122, 123, 126, 137, 142, 239, 239, 253, 254], "ζ = 1/2": [46, 46, 49, 49, 65, 65, 69, 69, 77, 77, 98, 98, 105, 105, 121, 121, 125, 125, 140, 140, 239, 239, 254, 254]}, "(ζ, ζ, 0)": {"ζ = 0": [0, 0, 0, 63, 63, 65, 73, 80, 86, 90, 94, 98, 108, 114, 115, 116, 123, 131, 131, 146, 239, 240, 253, 255], "ζ = 1/8*": [9, 17, 32, 62, 62, 65, 70, 75, 84, 90, 95, 101, 106, 111, 116, 118, 123, 129, 133, 144, 239, 240, 253, 254], "ζ = 1/4*": [19, 33, 54, 57, 63, 63, 66, 66, 80, 94, 96, 103, 105, 109, 118, 122, 122, 129, 135, 139, 239, 240, 254, 254], "ζ = 3/8*": [28, 40, 46, 55, 59, 62, 65, 71, 86, 95, 100, 102, 106, 110, 118, 120, 127, 130, 134, 134, 239, 239, 254, 254], "ζ = 1/2": [33, 33, 51, 51, 60, 60, 66, 66, 95, 95, 103, 103, 107, 107, 119, 119, 130, 130, 132, 132, 239, 239, 254, 254]}, "(0, 0, ζ)": {"ζ = 0": [0, 0, 0, 63, 63, 63, 73, 80, 80, 94, 94, 98, 108, 108, 115, 116, 131, 131, 131, 144, 239, 248, 253, 253], "ζ = 1/8*": [21, 21, 32, 64, 64, 65, 74, 74, 74, 96, 96, 99, 107, 107, 115, 116, 130, 130, 131, 142, 241, 248, 253, 253], "ζ = 1/4*": [40, 40, 59, 59, 59, 68, 68, 71, 77, 98, 98, 102, 106, 106, 114, 118, 128, 128, 133, 138, 245, 249, 251, 251], "ζ = 3/8*": [47, 47, 54, 54, 70, 70, 73, 79, 81, 99, 99, 104, 104, 107, 113, 120, 126, 126, 133, 137, 248, 249, 250, 250], "ζ = 1/2": [43, 43, 60, 60, 70, 70, 75, 79, 86, 100, 100, 103, 103, 109, 113, 123, 125, 125, 129, 138, 248, 249, 249, 250]}}, "density_of_states": {"bin_width_cm-1": 20, "percent_of_modes": [0, 2, 13, 17, 15, 14, 21, 0, 0, 0, 0, 1, 15]}, "mean_frequency_cm-1": 117, "mean_frequency_by_element_cm-1": {"Ba": 79, "Se": 130}, "debye_temperature_of_the_mean_frequency_K": 225, "widest_gap_cm-1": 93, "branch_groups": [{"branches": 20, "range_cm-1": [0, 146], "kinetic_energy_percent": {"Se": 70, "Ba": 30}}, {"branches": 4, "range_cm-1": [239, 255], "kinetic_energy_percent": {"Se": 100}}], "zero_point_energy_meV_per_atom": 21.8, "vibrational_free_energy_meV_per_atom": {"50 K": 21, "100 K": 14, "200 K": -14, "298 K": -53, "600 K": -218, "1000 K": -495}, "vibrational_entropy_J_per_K_mol_atoms": {"50 K": 7.4, "100 K": 18.6, "200 K": 33.5, "298 K": 43.0, "600 K": 60.1, "1000 K": 72.8}, "isochoric_heat_capacity_J_per_K_mol_atoms": {"50 K": 12.3, "100 K": 19.4, "200 K": 23.2, "298 K": 24.1, "600 K": 24.7, "1000 K": 24.9}, "isochoric_specific_heat_at_298_K_J_per_g_K": 0.258, "mean_on_site_force_constant_N_per_m": {"Ba": 57, "Se": 100}, "rms_displacement_along_one_axis_at_298_K_Å": {"Ba": 0.117, "Se": 0.113}, "rms_displacement_along_one_axis_at_0_K_Å": {"Ba": 0.042, "Se": 0.046}, "rms_displacement_by_axis_at_298_K_Å": {"Ba": {"c": 0.101, "perpendicular to c": 0.124}, "Se": {"c": 0.12, "perpendicular to c": 0.11}}}, "ground_state": {"method": "r²SCAN+rVV10", "program": "dft", "energy_above_hull_meV_per_atom": 0, "magnetic_order": "none"}, "notes_on_the_results": {"notes": ["The zone's boundary is listed only where a wave doubles the cell. The softest mode there has 73% of its kinetic energy on Ba and 27% on Se, and moves the atoms mostly perpendicular to c. Ba moves furthest.", "The remaining notes are on the crystal's structure and ground state.", "Learned potentials relaxed some other structures of this formula and put them higher, and DFT didn't calculate them, so one may still be lower."]}, "run_times": {"this_property": ["r²SCAN+rVV10 single point, 15 runs: from 16 s (8 atoms, 128 k-points) to 6.5 min (32 atoms, 32 k-points) on 4 vCPUs, summing to 33 min.", "r²SCAN+rVV10 single point, 31 runs: from 9 s (8 atoms, 128 k-points) to 60 s (32 atoms, 32 k-points) on 16 vCPUs, summing to 11 min.", "r²SCAN+rVV10 single point (32 atoms, 32 k-points): 4 s on one H100 GPU.", "r²SCAN DFPT permittivity and Born charges with their ground state (8 atoms, 90 k-points, further k-points of its own for the field's response): 27 s on 16 vCPUs (AMD EPYC).", "phonopy, phonon spectrum and thermal properties from given force constants (8 atoms): 2 s on 4 vCPUs (AMD EPYC).", "phonopy, phonon density of states from given force constants (8 atoms): 1 s on 4 vCPUs (AMD EPYC).", "phonopy, phonon dispersion from given force constants (8 atoms): 2 s on 4 vCPUs (AMD EPYC).", "Together these used 5.3 vCPU-hours and 4 s of an H100."]}}